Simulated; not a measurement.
{"formula": "Zr3Co2Ru", "space_group": "Cmmm", "property": "magnetocrystalline anisotropy and orbital moments", "method": {"name": "r²SCAN with spin–orbit coupling, in the projected form, by second variation, summed by tetrahedra", "program": "dft", "known_error": "On 20 ferromagnetic metals in our tests, given their measured structures and orders, it had the measured easy direction for 16 and the anisotropy constant within a factor of two for 10, but another order can reverse its sign. r²SCAN has no unique form for spins that can tilt. On 60 random magnets with small cells, in the DFT code but with smearing, older PAW data and coarser k-meshes, the spin–orbit part in its multicollinear form, which we trust less, differed from the projected form's by a median of 21%, and had the other sign for 6. In the projected form, second variation came within 10% of self-consistent runs for 56 of the 58 of those that had both."}, "notes": ["The anisotropy field is 2K/M, the magnetic hardness is √(K/μ₀M²), and the bound on the energy product is for a coercivity as large as that field.", "The anisotropy is for 0 K, and includes the dipolar energy. We haven't tested the orbital moments against measurements.", "An element's sites are numbered as they come in the structure.", "The remaining notes are on the crystal's structure and ground state.", "r²SCAN puts the magnetic metals Cr, Fe and Co too low in energy beside many of their compounds, so one that has been made can seem unstable, most of all where that element is among its competing phases.", "r²SCAN can give a metal moments that are too large, or that the real one lacks, and can choose the wrong order."], "values": {"anisotropy_constant_MJ_per_m3": 0.023, "anisotropy_energy_meV_per_magnetic_atom": 0.0074, "easy_axis": "c", "hard_axis": "b", "direction_is_clear_of_the_k_point_error": true, "anisotropy_field_T": 0.24, "magnetic_hardness_parameter": 0.68, "bound_on_the_energy_product_kJ_per_m3": 13, "spin_magnetisation_T": 0.25, "orbital_moments_μB": {"spins along c": {"Zr1": -0.01, "Zr2": -0.01, "Co": 0.054, "Ru": 0.008}, "spins along a": {"Zr1": -0.013, "Zr2": -0.005, "Co": 0.054, "Ru": 0.004}}}, "structure": {"cell": {"a": 4.573, "b": 13.736, "c": 3.215}, "sites": [["Zr", "2a", 0, 0, 0], ["Zr", "4i", 0, 0.3315, 0], ["Co", "4j", 0, 0.1661, 0.5], ["Ru", "2c", 0.5, 0, 0.5]], "relaxed_in": "r²SCAN", "starting_structure": "a calculated one from the Alexandria database"}, "ground_state": {"method": "r²SCAN", "program": "dft", "energy_above_hull_meV_per_atom": 8, "magnetic_order": "ferromagnetic"}, "notes_on_the_results": {"notes": ["Spin–orbit coupling is added to the collinear state by second variation. In r²SCAN the spin moments within atomic spheres are Zr1 −0.12, Zr2 −0.15, Co 1.53, Ru 0.14 μB.", "The easiest direction is c. Spins along a cost 0.0074 meV per magnetic atom more, and along b, the hardest, 0.0079. The barrier between the first two is K = 0.0235 MJ/m³, to within about 0.0102 from the k-points and how they are summed.", "In meV per magnetic atom, the energy along a less that along c is made of +0.0072 from spin–orbit coupling in second variation with smearing, −0.0023 from removing the smearing and +0.0025 from the dipolar fields between the atoms (without a sample's shape). Half the change in each element's spin–orbit energy is Zr −0.0011, Co −0.0020, Ru +0.0105. That splits what two elements cause together equally between them, and would add up to the first part if second order were exact.", "Orbital moments are means over a site's atoms, projected on orthogonalised (Löwdin) atomic orbitals, in second variation, and positive where parallel to the atom's spin.", "The dipolar part is summed over the spin density of the run without spin–orbit coupling. It leaves out each atom's field on itself, taking an atom to be all the points that lie nearest to it. With touching spheres as the atoms, it would be +0.0023 meV per magnetic atom, in place of +0.0025.", "In its projected form, r²SCAN sees the spin density only along the direction that is being tested, so a tilt of the spins away from that direction has no exchange field.", "The finest k-mesh has 3,072 points. The directions' energies are summed on it by tetrahedra, which have no smearing but converge more slowly with the k-mesh. The density, the spin and orbital moments and the elements' shares have a Gaussian smearing of 0.1 eV. The PAW data and the cutoff, of 561 eV, are the defaults of the DFT code."]}, "run_times": {"this_property": ["r²SCAN single point (6 atoms, 384 k-points, spin-polarised): 43 s on 4 vCPUs (Intel Xeon).", "NumPy and SciPy, dipolar sum over the spin density: 7 s on 4 vCPUs (Intel Xeon).", "r²SCAN single point with force-theorem magnetic anisotropy, continued from the converged state (6 atoms, 384 k-points, 3,072-point k-mesh for the non-self-consistent bands, spin-polarised): 6.1 min on 4 vCPUs (Intel Xeon).", "Together these used 28 vCPU-minutes."]}}